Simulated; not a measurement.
{"formula": "Ni3TeO6", "space_group": "R3", "property": "sound speeds, the Debye temperature, and rough estimates of the thermal conductivity", "method": {"name": "Christoffel's equation for sound, starting from the crystal as relaxed in AM05", "program": "VASP 6.6.1", "run_in": "AM05", "by_quantity": ["Debye temperature, longitudinal speed of sound, transverse speed of sound: AM05, from the elastic constants"], "in_general": "The elastic constants, from strained cells in the ground state's own method, give the speeds and the Debye temperature. Cahill's model gives the conductivity of a glass, and Slack's formula a rough one for the crystal, with no scattering calculated and the anharmonicity guessed from Poisson's ratio. In our test on 51 measured crystals, with r²SCAN's elastic constants, Slack's was typically off by a factor of 2.6, either way. The ground state's own program gives the stresses. Our own scripts fit the elastic constants to them, and apply the published formulas."}, "values": {"longitudinal_sound_speed_of_a_polycrystal_in_km/s": 6.57, "shear_sound_speed_of_a_polycrystal_in_km/s": 3.35, "Debye_mean_of_the_sound_speeds_in_km/s": 3.75, "highest_sound_speed_in_any_direction_in_km/s": 6.72, "lowest_sound_speed_in_any_direction_in_km/s": 3.22, "acoustic_impedance_of_a_polycrystal_in_MRayl": 42.7, "Debye_temperature_from_the_elastic_constants_in_K": 514, "least_lattice_thermal_conductivity_at_300_K_by_Cahill's_model_in_W/(m_K)": 1.27, "lattice_thermal_conductivity_at_300_K_by_Slack's_formula_in_W/(m_K)": 6.9}, "structure": {"cell": {"a": 5.066, "c": 13.782}, "sites": [["Ni", "3a", 0, 0, 0], ["Ni", "3a", 0, 0, 0.1999], ["Ni", "3a", 0, 0, 0.4959], ["Te", "3a", 0, 0, 0.6938], ["O", "9b", 0.0272, 0.6701, 0.7615], ["O", "9b", 0.0282, 0.3662, 0.2644]], "relaxed_in": "AM05", "starting_structure": "a measured one from the Crystallography Open Database"}, "notes_on_the_results": {"notes": ["Sound, from the elastic constants by VASP's AM05: in a polycrystal 6.57 km/s lengthwise and 3.35 in shear, from a bulk modulus of 183 GPa, a shear modulus of 72.8 GPa and a density of 6.50 g/cm³. Its acoustic impedance is 42.7 MRayl.", "The three waves' speeds in km/s are 6.69, 3.40 and 3.37 along a; 6.23, 3.40 and 3.40 along c. Over all directions they range from 3.22 to 6.72.", "Debye temperature: 514 K, from a mean speed of 3.75 km/s, which is over the single crystal's directions and weights the slowest waves most.", "Cahill's model gives 1.27 W/(m K) at 300 K for the conductivity that its lattice would have as a glass, which is roughly the least that it could have.", "Slack's formula gives 6.9 W/(m K) at 300 K, for 10 atoms in the primitive cell and a Grüneisen parameter of 1.94, which is only guessed from Poisson's ratio, 0.32. No scattering of phonons was calculated."]}, "run_times": {"this_calculation": ["The learned potential PET-OMat, finite-difference Hessian to precondition DFT's relaxation, 5 runs (10 atoms): 10 to 12 s each on 4 vCPUs (AMD EPYC), summing to 55 s.", "VASP, AM05 relaxation in a fixed cell for the elastic constants, 5 runs (10 atoms, 12×12×12 k-mesh, spin-polarised): from 25 min (3 steps) to 3.3 h (4 steps) on 16 vCPUs (AMD EPYC), summing to 12 h.", "Together these used 188 vCPU-hours."]}}